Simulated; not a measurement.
{"formula": "MgO2", "space_group": "Pa-3", "property": "point defect", "of": {"defect": "C on O's site"}, "method": {"name": "r²SCAN supercell at one k-point, searched from several starting structures in PBEsol, corrected for its size, and set against HSE06's band edges", "program": "VASP 6.6.1, with our DFT code for the band edges and the permittivity, and pydefect 0.10.1 for the correction", "known_error": "Twenty-four acceptors' levels were 0.26 eV from measured ones on average, and mostly too deep, and localised holes were up to 0.8 eV too deep; formation energies were 0.5 eV off for Schottky and Frenkel pairs, nearly all in halides, and a like calculation of neutral oxygen vacancies was 0.8 eV off."}, "notes": ["The remaining notes are on the crystal's structure and ground state.", "The gap in r²SCAN is typically 20 to 30% too narrow, by our tests."], "caution": "Some of these results are doubtful; see the notes after them.", "values": {"host_band_gap_eV": 6.36, "stable_charges": null, "transition_levels": [{"charges": "+2/+1", "above_valence_band_eV": 0.66, "below_conduction_band_eV": 5.7}, {"charges": "+1/0", "above_valence_band_eV": null, "below_conduction_band_eV": null}, {"charges": "0/-1", "above_valence_band_eV": null, "below_conduction_band_eV": null}, {"charges": "-1/-2", "above_valence_band_eV": 2.35, "below_conduction_band_eV": 4.0, "kind": "hole localised at the defect"}], "formation_energy_with_fermi_level_at_valence_band_top_eV": {"+2": 4.81, "+1": 5.47, "0": null, "-1": 7.95, "-2": 10.3}, "formation_energy_with_fermi_level_in_mid_gap_eV": 3.95, "growth_for_these_energies": {"chemical_potentials_from_elements_at_0_K_eV": {"C": -5.11, "O": 0.0}, "in_equilibrium_with": ["the phases into which the crystal would decompose, in its place", "solid MgO from the Materials Project", "solid MgCO₃ from the Materials Project"]}, "unpaired_electrons": {"+2": 0, "+1": 1, "0": 0, "-1": 1, "-2": 0}, "capture_of_a_carrier": {"charge_before": -1, "captures": "electron", "zero_phonon_line_eV": 4.0, "relaxation_energy_eV": 1.48, "mean_phonon_energy_meV": 88, "huang_rhys_factor": 16.9, "classical_barrier_to_nonradiative_capture_eV": 1.07, "emission_peak_if_radiative_eV": 2.52, "emission_width_at_300_K_eV": 0.88}}, "structure": {"cell": {"a": 4.834}, "sites": [["Mg", "4a", 0, 0, 0], ["O", "8c", 0.4112, 0.4112, 0.4112]], "relaxed_in": "r²SCAN", "starting_structure": "a calculated one from the Materials Project"}, "ground_state": {"method": "r²SCAN", "program": "our DFT code", "energy_above_hull_meV_per_atom": 121, "magnetic_order": "none"}, "notes_on_the_results": {"notes": ["Charges from +2 to −2 were calculated, in a supercell of 96 atoms whose images lie 9.7 Å apart. There, at one mean-value k-point, away from Γ, VASP relaxed 16 defect structures with PBEsol, and then, with r²SCAN, the best at each charge that the defect held. A relaxation stops, often at its first step in the second functional, once it is predicted to gain under 4 meV more in the first or 8 meV in the second, and that gain is counted. One that runs out of steps may have up to 50 meV left. The size correction (after Kumagai and Oba) uses a static permittivity of 6.3.", "Aligned by the mean electrostatic potential, HSE06's valence-band top lies 0.95 eV below r²SCAN's, and its conduction-band bottom 0.75 eV above r²SCAN's, whose gap is 4.66 eV with the supercell's settings. Unless it is said below, a deep level stays put while those edges move, so its depth changes by that edge's shift.", "The charges' crossing (+1/−2) lies 1.61 eV above the valence-band top. At the level (−1/−2) the hole is localised on a bonded pair of O that were 1.50 Å apart. Its energy is taken from the orbital that it empties, in the distorted cell with that orbital filled, since r²SCAN would spread it out, and moves with the valence-band top from r²SCAN to HSE06.", "At a charge of −2, it has 4 O at 1.38 Å, where O had 1 O at 1.49 Å, and lies 0.7 Å off the site, and 3 O atoms have moved 1.6 Å towards the defect's site. At a charge of +1, with one unpaired electron and 43% of the atoms' spin on one C, it has 2 O at 1.25 Å, where O had 1 O at 1.49 Å, and lies 0.8 Å off the site, and one O atom has moved 2.7 Å towards the defect's site. At a charge of +2, it has 2 O at 1.21 Å, where O had 1 O at 1.49 Å, and lies 0.9 Å off the site, and one O atom has moved 3.1 Å towards the defect's site. At a charge of −1 the defect has the localised hole. It is shared by two O that were already bonded, and hold 55% and 25% of its orbital. Their bond shortens from 1.50 to 1.37 Å. The first O's 3 bonds to Mg, of 2.01 to 2.17 Å, lengthen by between 0.10 and 0.25 Å.", "At a charge of 0 it or the atoms near it can rearrange, but the best such structure that was found misses being stable by 0.18 eV where it comes nearest: it has 2 O at 1.30 Å, where O had 1 O at 1.49 Å, and lies 0.5 Å off the site, and one O atom has moved 1.7 Å towards the defect's site.", "By these energies the crystal can't form from O₂ at 1000 K and 1 bar (−1.10 eV for O), so, of the growths that its competing phases allow, the one that needs the least of that gas is taken, whether or not it is the best. These energies put the crystal 112 meV per atom above its competing phases of other formulas, so it is taken as level with them, which narrows the chemical potentials' range or fixes them.", "At a charge of −1 the defect can capture an electron from the conduction-band bottom, which frees 4.00 eV. The atoms then move, by 2.6 amu^½ Å in mass-weighted distance, and give 1.48 eV to phonons, so the emission peaks at 2.52 eV. Of that relaxation, 0.37 eV is the correction for the cell's size, mostly for the ions' polarisation beyond it. The motion and its forces are only those within the cell. By the forces that set off that motion, the phonons' mean energy is 88 meV, and so the Huang–Rhys factor is 17. That makes the band 0.85 eV wide at half its height in the cold, and 0.88 eV at 300 K. The two states' parabolas cross 1.1 eV up, which is the classical barrier to capture without light. Any error in HSE06's gap passes into these energies. Stiff modes rule the phonons' mean energy, so the Huang–Rhys factor is a lower bound. The electron is taken from its band's edge, though by this method it first traps itself in this crystal, by 3.11 eV, which would lower the zero-phonon line by as much. In our tests in GaN, this method's emission peaks were 0.15 to 0.9 eV too low.", "The closed shell at a charge of 0 came out unstable beside a stable open one, from whose structure it wasn't started. So a lower form or spin of it may have been missed, and its energy and levels aren't settled. By this method a hole also traps itself in the perfect crystal, by 1.03 eV, so no more than the rest of its depth binds it to the defect.", "These numbers aren't settled, and are only for information. The charges that came out stable are +2, +1, −1 and −2. With the Fermi level at the valence-band top, the formation energy came out at 6.89 eV at a charge of 0. Counted from the valence-band top, the runs put the level (+1/−1) at 1.24 eV.", "With the Fermi level less than 1.20 eV below the conduction-band bottom its energy is below zero, so it would form until it had pushed the Fermi level back. No growth is in equilibrium with so unstable a crystal. Its own atoms' chemical potentials are on average 0.11 eV higher than those that are used, and one element's may be several times that, which would shift the formation energies, but not the levels.", "The level (+2/+1) lies inside r²SCAN's own valence band, and would leave the gap if it moved with that edge to HSE06's. By this method, the last hole at a charge of +2 is bound hardly more deeply, if at all, than one that traps itself in the perfect crystal, which gains 1.03 eV with its self-interaction avoided. So it may belong or pass to the host, and that charge may not be stable. Only the nearest neighbours are listed, so longer bonds may be left out. HSE06 often makes so wide a gap too narrow, by a few tenths of an eV or, in the widest, by over 2 eV, so levels may lie further from one edge or both than is given, and one just inside the true gap may be missed. The edges' error also passes into the formation energies of charged states, and of those with a shallow or localised carrier."]}, "run_times": {"this_property": ["Our DFT code, r²SCAN single point (12 atoms, 5×5×5 k-mesh): 5 s on 4 vCPUs (AMD EPYC).", "Our DFT code, HSE06 single point with band energies (12 atoms, 54 k-points, bands at 2 k-points): 20 s on 16 vCPUs (AMD EPYC).", "Our DFT code, r²SCAN single point with band energies (12 atoms, 250 k-points, bands at 4 k-points): 7 s on 4 vCPUs (AMD EPYC).", "Our DFT code, r²SCAN DFPT Γ-point phonons, permittivity and Born charges with their ground state (12 atoms, 5×5×5 k-mesh, further k-points of its own for the field's response): 13 s on 16 vCPUs (AMD EPYC).", "pydefect, finite-size charge corrections, 25 runs: 1 to 6 s each on 4 vCPUs, summing to 64 s.", "Its runs, timed or not, include those on the perfect crystal, and any on an element, but not those behind its hull of competing phases."]}}